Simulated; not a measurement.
{"formula": "C4H10I3NZr", "space_group": "P-1", "property": "spin–orbit splittings at the band edges", "method": {"name": "r²SCAN with spin–orbit coupling", "program": "dft", "known_error": "In our tests on 11 semiconductors with no atom heavier than tellurium, r²SCAN's split-off energies were typically 5% under the measured ones (in Carrier and Wei, arXiv:cond-mat/0403409), while its gaps are usually too narrow, and its spin splittings have had only one test against measurement (Sakano et al., arXiv:1205.3005)."}, "notes": ["The bands, and so the gap, were made self-consistent with spin–orbit coupling, with no atom moved.", "The crystal has an inversion, which with time reversal keeps every level twofold, so no band's spins are split.", "Coordinates of k are in the reciprocal axes of the conventional cell.", "The remaining notes are on the crystal's structure and ground state.", "The gap in r²SCAN+rVV10 is typically 20 to 30% too narrow, by our tests."], "caution": "Some of these results are doubtful; see the notes after them.", "values": {"r²SCAN_gap_without_the_coupling_eV": 2.22, "r²SCAN_gap_with_the_coupling_eV": 2.17, "valence_top_at": "zone-boundary point k = (0.5, 0, −0.5)", "conduction_bottom_at": "zone-boundary point k = (0.5, 0, −0.5)", "valence_spin_splitting_meV": 0, "valence_spin_splitting_coefficient_α_eV_Å": 0, "conduction_spin_splitting_meV": 0, "conduction_spin_splitting_coefficient_α_eV_Å": 0}, "structure": {"cell": {"a": 7.07, "b": 7.464, "c": 11.616, "alpha": 88.6, "beta": 107.6, "gamma": 107.78}, "sites": [["N", "2i", 0.0712, 0.1563, 0.269], ["H", "2i", 0.0004, 0.3847, 0.1787], ["H", "2i", 0.0941, 0.6207, 0.6301], ["H", "2i", 0.0879, 0.597, 0.3583], ["H", "2i", 0.1739, 0.9455, 0.3601], ["H", "2i", 0.141, 0.1086, 0.4527], ["H", "2i", 0.1723, 0.4321, 0.4561], ["H", "2i", 0.2628, 0.4308, 0.2589], ["H", "2i", 0.4953, 0.1834, 0.3392], ["H", "2i", 0.463, 0.3548, 0.428], ["H", "2i", 0.5139, 0.1532, 0.4938], ["Zr", "2i", 0.1718, 0.9693, 0.8714], ["C", "2i", 0.0659, 0.4469, 0.3687], ["C", "2i", 0.1059, 0.3597, 0.2649], ["C", "2i", 0.1993, 0.0957, 0.3768], ["C", "2i", 0.4314, 0.2037, 0.4107], ["I", "2i", 0.04, 0.7723, 0.0757], ["I", "2i", 0.3472, 0.2307, 0.7259], ["I", "2i", 0.4581, 0.7567, 0.9107]], "relaxed_in": "r²SCAN+rVV10", "starting_structure": "a measured one from the Crystallography Open Database"}, "ground_state": {"method": "r²SCAN+rVV10", "program": "dft", "energy_above_hull_meV_per_atom": 94, "magnetic_order": "none"}, "notes_on_the_results": {"notes": ["Without the coupling, the conduction edge at the zone-boundary point k = (0.5, 0, −0.5) has three levels within 258 meV. With it, the second pair of levels there lies 193 meV higher than the first, and the third 277 meV higher. The closest fit to one threefold level has a split-off energy of 89 meV, with the reverse of the coupling's sign in p orbitals. That doesn't count as a value, since unrelated levels can fit an energy so far under their spread by chance.", "Without the coupling, the valence edge isn't a threefold level that lies clear of the other bands, so it gets no split-off energy."]}, "run_times": {"this_property": ["r²SCAN single point, 2 runs (38 atoms): 10 s (18 k-points) and 20 s (90 k-points) on 16 vCPUs (AMD EPYC).", "r²SCAN single point with band energies, 2 runs (38 atoms, 18 k-points): 14 s (bands at 25 k-points) and 30 s (bands at 104 k-points) on 16 vCPUs (AMD EPYC).", "r²SCAN+SOC single point with band energies (38 atoms, 18 k-points, with a search for the band edges over many further k-points): 26 s on 16 vCPUs (AMD EPYC).", "Together these used 27 vCPU-minutes."]}}